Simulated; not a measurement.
{"formula": "Cs2CrO4", "space_group": "Pnma", "property": "Bader charges", "method": {"name": "r²SCAN, with Bader's analysis of the density", "program": "our DFT code", "known_error": "In our tests on over 100 crystals, our DFT code's and VASP's mean charges of an element differed by 0.01 e in the median, and by about 0.3 e at most, in perchlorates, where our DFT code's match a calculation with all the electrons."}, "notes": ["A Bader charge is not an oxidation state: in a salt it's usually smaller, and in an alloy it also counts how the atoms share the space.", "Our own script averages the atoms' charges, and gives any maximum of the density on a bond between two like atoms of a non-metal or metalloid to those atoms.", "The remaining notes are on the crystal's structure and ground state.", "In a chromate or an alkali metal's vanadate, the gap in r²SCAN can be too wide, as four were by 15 to 23% in our tests."], "structure": {"cell": {"a": 8.452, "b": 6.295, "c": 11.216}, "sites": [["Cs", "4c", 0.0153, 0.25, 0.1949], ["Cs", "4c", 0.3315, 0.25, 0.9101], ["Cr", "4c", 0.2647, 0.25, 0.5799], ["O", "4c", 0.208, 0.25, 0.4393], ["O", "4c", 0.4583, 0.25, 0.5876], ["O", "8d", 0.1948, 0.0361, 0.6455]], "relaxed_in": "r²SCAN", "starting_structure": "a measured one from the Crystallography Open Database"}, "values": {"mean_charges_e": {"Cs": 0.9, "Cr": 2.15, "O": -0.99}, "mean_basin_volumes_Å3": {"Cs": 34.7, "Cr": 7.1, "O": 18.2}}, "ground_state": {"method": "r²SCAN", "program": "our DFT code", "energy_above_hull_meV_per_atom": 0, "magnetic_order": "none"}, "run_times": {"this_property": ["Our DFT code, r²SCAN single point with Bader charges (28 atoms, 72 k-points): 17 s on 16 vCPUs (AMD EPYC)."]}}